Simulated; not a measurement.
{"film": "amorphous La₂Hf₂O₇", "guest": "Mn", "charge": "+2", "method": "Plane-wave PAW DFT in our DFT code, at Γ, in fixed periodic cells with one added atom of the guest. Many starts were proposed by a learned potential, and r²SCAN found every structure here, with a cutoff of 330 eV, coarse grids and a held total spin. Energies are single points at those structures, with a free spin and the program's search for lower electronic states, in r²SCAN, r²SCAN+rVV10 and PBEsol at 570 eV, and in HSE06 and DD-PBE0 at 510 eV. (The cutoffs are smooth, and the program's warnings quote their upper ends, 10% higher.) Another method may prefer another site, spin or path than r²SCAN's. DD-PBE0 is PBE0 with 1/ε∞ of exact exchange, here 0.24. A full shell with a wide gap was tested for a magnetic state only in r²SCAN. There is no spin–orbit coupling, and no thermal or zero-point term. A cell's highest filled and lowest empty Kohn–Sham levels are given where they lie at the guest, shifted for its images, which can put them outside the gap.", "cells": "The film is modelled by 6 periodic cells, with no surface, which were chosen from 8 for a low energy and a wide gap. First the learned potential PET-MAD-S 1.6 quenched them from the melt at a median rate of about 80 K/ps, with springs to keep hot anions from pairing. r²SCAN, in an earlier build of our DFT code, then aged each by keeping whichever of over 100 local disturbances lowered it, and r²SCAN+rVV10 relaxed it to zero stress. This record uses 2 of them.", "check_against_measurements": "This film and charge haven't been checked. In the method's main check, which it missed, singly charged ions' barriers in SiO₂ and As₂Se₃ were about a quarter too low. Six looser comparisons were from 56% too low to 31% too high, and four disputed or doubtful measurements were missed by factors of 2 to 9.", "known_errors": "Cells' barriers scatter by a median 21% of their mean. A missed chain leaves a barrier too high, and a missed site too low. Searched twice as hard from another seed, 11 barriers under 2.8 eV moved by a mean of 7% (37% at worst). Higher ones are usually too high: 11 moved by a mean of 12% (39% at worst), mostly downwards. The RPA, at r²SCAN's structures, differed from 113 full shells' barriers by a mean of 4%, and VASP's r²SCAN from 14 barriers by 1%. In cells four times as large, 9 barriers at charge +1 moved by a mean of 1.4%, and 3 other saddles weren't found again. Real films have rarer and deeper traps, and other defects, than a few small cells do.", "film_alone": {"atoms_in_a_cell": {"Hf": 20, "La": 20, "O": 70}, "density_g_per_cm3": 7.73, "r²SCAN_permittivity_at_Γ_as_a_median_of_three_cells": {"static": 21.91, "optical": 4.13}, "gap_at_Γ_eV": {"r²SCAN": 4.1, "r²SCAN+rVV10": 4.03, "PBEsol": 3.6, "HSE06": 5.19, "DD-PBE0": 5.84}}, "definitions": "A cell's barrier is the highest top on the lowest chain of hops found that takes the guest from its lowest site to a site at least 10 Å away, and counts from the lowest site. The search, in r²SCAN, pulled the guest from the low sites in many directions, ran elastic bands between some of them, converged the saddles that mattered, and relaxed to both sides of each. The other methods were run only at the first site and r²SCAN's one or two highest tops, so they can miss their own highest. It's that atom's own barrier, with no field and no other defect. The charge is the whole cell's, and the barrier has no correction for its images. The film's strain energy is that of its atoms as they stand, with the guest taken away, over the untouched film. Its lasting change compares the last site with the first, each emptied and relaxed. Two of the film's atoms count as bonded up to 0.33 Å over their covalent radii's sum, unless both are Si, Ge, B or P and they share two or more N, O or C neighbours. A bond is listed as broken or made only if their distance also changes by over 0.5 Å, and a metal's contacts with metals, Si or Ge aren't listed.", "this_charge's_mean_energy_over_the_stablest_at_mid-gap_eV": {"r²SCAN": 0.0, "HSE06": 0.0}, "mean_barrier_eV": {"r²SCAN": 2.06, "r²SCAN+rVV10": 2.06, "PBEsol": 1.93, "HSE06": 2.09, "DD-PBE0": 2.09}, "methods_spread_percent_of_r²SCAN's": 8, "methods_agree_on_the_cells'_order": true, "rates": {"about": "log₁₀ of the rate a second of such a move, from each method's mean barrier, with an assumed prefactor of 10¹³ a second, no field, and the film and the charge unchanged. An error of 0.2 eV is 1.5 powers of ten at 400 °C.", "100 °C": {"r²SCAN": -14.8, "r²SCAN+rVV10": -14.8, "PBEsol": -13.1, "HSE06": -15.2, "DD-PBE0": -15.2, "r²SCAN's_slowest_and_fastest_cells": [-22.0, -7.7]}, "400 °C": {"r²SCAN": -2.4, "r²SCAN+rVV10": -2.4, "PBEsol": -1.4, "HSE06": -2.6, "DD-PBE0": -2.6, "r²SCAN's_slowest_and_fastest_cells": [-6.4, 1.5]}}, "by_cell": {"cell 1": {"search": "160 pulls and 9 bands met 79 sites and 17 converged saddles, in 6,672 force calls, of which the last 3,817 gained little or nothing.", "barrier_eV": {"r²SCAN": 1.54, "r²SCAN+rVV10": 1.53, "PBEsol": 1.42, "HSE06": 1.51, "DD-PBE0": 1.51}, "r²SCAN": {"lowest_site": {"film's_bonds_changed": {"broken": {"La–O": 2}, "made": {"La–O": 3}}, "neighbours_Å": "O 1.97, O 1.98, O 2.01, O 2.08, La 3.42", "guest's_Bader_charge_e": 1.37, "cell's_moment_μB": 5.0, "guest's_Hirshfeld_moment_μB": 4.32, "highest_filled_level": {"over_the_film's_valence_edge_eV": 1.25, "share_on_the_guest": 0.55}, "lowest_empty_level": {"over_the_film's_valence_edge_eV": 3.64, "share_on_the_guest": 0.34}, "film's_strain_energy_eV": 3.15, "atoms_within_3.6_Å_of_the_guest_xyz": "O -1.32 -0.46 -1.39; O 1.11 -0.11 1.64; O 0.70 1.60 -1.00; O -1.59 0.99 0.89; Hf -2.79 -0.70 -0.03; O -1.76 -2.35 0.72; La 0.99 2.52 1.37; O 3.20 0.10 -0.36; Hf 2.93 -0.93 1.37; La -0.69 1.11 -3.12; La 0.60 -3.18 -1.08; Hf 2.67 1.61 -1.56"}, "highest_top": {"distance_from_the_lowest_site_Å": 4.9, "film's_bonds_changed_since_then": {"broken": {"La–O": 3}, "made": {"La–O": 2}}, "neighbours_Å": "O 1.86, O 1.88", "guest's_Bader_charge_e": 1.32, "cell's_moment_μB": 5.0, "guest's_Hirshfeld_moment_μB": 4.4, "highest_filled_level": {"over_the_film's_valence_edge_eV": 0.02, "share_on_the_guest": 0.41}, "lowest_empty_level": {"over_the_film's_valence_edge_eV": 2.65, "share_on_the_guest": 0.7}, "film's_strain_energy_eV": 3.08, "atoms_within_3.6_Å_of_the_guest_xyz": "O -0.03 -0.71 1.72; O 0.89 0.69 -1.50; O -0.41 2.68 0.19; O 1.16 -2.61 -0.22; La 2.97 0.18 -0.28; O -2.13 1.17 1.76; La -1.08 1.88 -2.14; La -2.44 -1.27 1.79; O 2.24 1.90 1.54; O -2.82 -1.81 -0.48; La 0.78 1.11 3.15"}, "hops": [{"top_eV": 1.45, "neighbours_at_the_top_Å": "O 1.84, O 1.85, O 1.98, La 2.94, La 2.99", "next_site_eV": 0.41, "neighbours_there_Å": "O 2.01, O 2.05, O 2.09, O 2.16", "guest_moves_Å": 4.2, "film's_largest_move_Å": 1.4, "lesser_sites_passed": 3}, {"top_eV": 1.54, "neighbours_at_the_top_Å": "O 1.86, O 1.88", "next_site_eV": 0.42, "neighbours_there_Å": "O 1.96, O 2.03, O 2.05, O 2.05", "guest_moves_Å": 2.6, "film's_largest_move_Å": 0.8, "lesser_sites_passed": 1}, {"top_eV": 0.74, "neighbours_at_the_top_Å": "O 1.88, O 1.90, O 2.00", "next_site_eV": 0.0, "neighbours_there_Å": "O 1.94, O 2.02, O 2.03, O 2.05", "guest_moves_Å": 2.1, "film's_largest_move_Å": 1.0}, {"top_eV": 1.14, "neighbours_at_the_top_Å": "O 1.95, O 1.96, O 2.15", "next_site_eV": 0.94, "neighbours_there_Å": "O 2.02, O 2.03, O 2.09, O 2.14", "guest_moves_Å": 3.5, "film's_largest_move_Å": 1.2, "lesser_sites_passed": 1}, {"top_eV": 1.17, "top_is": "a site with next to no barrier beside it", "neighbours_at_the_top_Å": "O 1.97, O 2.18, O 2.18, O 2.24, O 2.30", "next_site_eV": 1.17, "neighbours_there_Å": "O 1.97, O 2.18, O 2.18, O 2.24, O 2.30", "guest_moves_Å": 0.6, "film's_largest_move_Å": 0.6}], "film's_bonds_changed_at_the_end": {"broken": {"Hf–O": 1, "La–O": 4}, "made": {"La–O": 1}}, "lasting_change_in_the_film_eV": -0.4}}, "cell 2": {"search": "254 pulls and 9 bands met 122 sites and 17 converged saddles, in 10,187 force calls, of which the last 3,938 gained little or nothing.", "barrier_eV": {"r²SCAN": 2.59, "r²SCAN+rVV10": 2.59, "PBEsol": 2.45, "HSE06": 2.67, "DD-PBE0": 2.68}, "r²SCAN": {"lowest_site": {"film's_bonds_changed": {"broken": {"Hf–O": 1, "La–O": 8}, "made": {"Hf–O": 3, "La–O": 7}}, "neighbours_Å": "O 2.00, O 2.06, O 2.08, O 2.15", "guest's_Bader_charge_e": 1.43, "cell's_moment_μB": 5.0, "guest's_Hirshfeld_moment_μB": 4.41, "highest_filled_level": {"over_the_film's_valence_edge_eV": 0.7, "share_on_the_guest": 0.57}, "lowest_empty_level": {"over_the_film's_valence_edge_eV": 3.72, "share_on_the_guest": 0.42}, "film's_strain_energy_eV": 2.65, "atoms_within_3.6_Å_of_the_guest_xyz": "O -1.74 -0.26 -0.95; O 1.11 -1.55 -0.78; O 1.06 1.74 -0.39; O -0.25 -1.49 1.53; O -0.78 1.57 2.19; La 2.41 0.06 -1.93; La -2.83 0.57 1.18; Hf 0.58 -3.04 0.50; O -2.17 2.32 -0.60; O 0.52 0.87 -3.19; La 0.64 0.01 3.31"}, "highest_top": {"distance_from_the_lowest_site_Å": 10.3, "film's_bonds_changed_since_then": {"broken": {"Hf–O": 2, "La–O": 3}, "made": {"Hf–O": 1, "La–O": 1}}, "neighbours_Å": "O 1.97, O 2.04, O 2.21, O 2.53, O 2.55, La 3.06", "guest's_Bader_charge_e": 1.42, "cell's_moment_μB": 5.0, "guest's_Hirshfeld_moment_μB": 4.42, "highest_filled_level": {"over_the_film's_valence_edge_eV": 0.33, "share_on_the_guest": 0.53}, "lowest_empty_level": {"over_the_film's_valence_edge_eV": 3.03, "share_on_the_guest": 0.65}, "film's_strain_energy_eV": 3.14, "atoms_within_3.6_Å_of_the_guest_xyz": "O 1.17 1.58 -0.13; O -0.93 -1.82 0.02; O 1.46 -0.99 1.33; O -2.27 0.84 -0.72; O 2.03 -0.75 -1.35; O -0.48 1.11 2.50; Hf 2.89 0.34 0.41; La -2.42 -0.67 1.70; La 0.17 -1.77 -2.49; Hf 0.44 -2.91 1.30; Hf 0.53 2.77 1.59; O -0.28 0.55 -3.18; O 2.17 1.19 2.23; O -1.15 3.09 0.49; O -0.46 -1.74 2.81; Hf 0.99 -0.18 3.31"}, "hops": [{"top_eV": 1.83, "neighbours_at_the_top_Å": "O 1.89, O 1.98, O 2.13, O 2.64, La 2.81", "next_site_eV": 1.2, "neighbours_there_Å": "O 1.94, O 1.99, O 2.02, O 2.17", "guest_moves_Å": 3.4, "film's_largest_move_Å": 0.7, "lesser_sites_passed": 1}, {"top_eV": 1.38, "neighbours_at_the_top_Å": "O 1.98, O 2.04, O 2.05, O 2.18, La 2.98", "next_site_eV": 0.9, "neighbours_there_Å": "O 2.01, O 2.08, O 2.16, O 2.18, O 2.26, La 2.98", "guest_moves_Å": 1.2, "film's_largest_move_Å": 1.6, "lesser_sites_passed": 1}, {"top_eV": 1.65, "neighbours_at_the_top_Å": "O 1.93, O 1.98, O 2.04, O 2.18, La 2.85", "next_site_eV": 1.49, "neighbours_there_Å": "O 2.06, O 2.07, O 2.11, O 2.15, O 2.28, La 2.99", "guest_moves_Å": 2.1, "film's_largest_move_Å": 1.7, "lesser_sites_passed": 1}, {"top_eV": 2.5, "neighbours_at_the_top_Å": "O 1.88, O 1.91, O 1.94, La 2.81", "next_site_eV": 1.34, "neighbours_there_Å": "O 1.92, O 1.98, O 2.01, O 2.13", "guest_moves_Å": 3.3, "film's_largest_move_Å": 1.2, "lesser_sites_passed": 2}, {"top_eV": 2.59, "neighbours_at_the_top_Å": "O 1.97, O 2.04, O 2.21, O 2.53, O 2.55, La 3.06", "next_site_eV": 2.33, "neighbours_there_Å": "O 2.01, O 2.03, O 2.06, O 2.23", "guest_moves_Å": 4.1, "film's_largest_move_Å": 1.5, "lesser_sites_passed": 2}], "film's_bonds_changed_at_the_end": {"broken": {"Hf–O": 3, "La–O": 6}, "made": {"Hf–O": 1, "La–O": 5}}, "lasting_change_in_the_film_eV": 0.19}}}, "run_times": ["further relaxations at one charge, in r²SCAN at the searches' cutoff, in our DFT code, 2 runs (111 atoms): 180 to 230 s each on one H100.", "a stretch of the search for hops, in r²SCAN at the searches' cutoff, in our DFT code, 2 runs (111 atoms): 1,762 to 2,665 s each on one H100.", "single points in r²SCAN, with the search for lower states, in our DFT code, 8 runs (110 to 111 atoms): 172 to 2,104 s each on 8 vCPUs (AMD EPYC 9755).", "single points in r²SCAN, then r²SCAN+rVV10, then PBEsol, with the search for lower states, in our DFT code, 6 runs (111 atoms): 446 to 1,250 s each on 8 vCPUs (AMD EPYC 9755).", "single points in HSE06, then DD-PBE0, with the search for lower states, in our DFT code, 6 runs (111 atoms): 37 to 44 s each on one H100.", "relaxations of the film with the guest taken out, in r²SCAN at the searches' cutoff, in our DFT code, 2 runs (110 atoms): 765 to 892 s each on 4 vCPUs (AMD EPYC 9755).", "bands that could complete a lower chain, in r²SCAN at the searches' cutoff, in our DFT code (111 atoms): 67 s on one H100."]}